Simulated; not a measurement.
{"formula": "C17H18ClNO", "space_group": "P-1", "property": "electric field gradients and quadrupole couplings", "method": {"name": "r²SCAN+rVV10", "program": "dft", "known_error": "In our tests on 74 crystals, 83 quadrupole couplings of various elements lay typically 10% from the measured ones, and within 25% four times in five, though small ones can be far off."}, "notes": ["The gradients are for atoms at rest. Vzz is the tensor's principal value of largest size. A coupling is the size of eQVzz/h, for the isotope's tabulated quadrupole moment Q (Stone, IAEA, INDC(NDS)-0833, 2021). A site's number counts its element's sites in the structure's order.", "Our tests had no ²H, and no ¹⁴N in a molecule. Where water or a CH₃, NH₃ or NH₄ group turns, a measured coupling is an average, and can be far smaller.", "The remaining notes are on the crystal's structure and ground state.", "In a crystal of molecules, the gap in r²SCAN+rVV10 was typically 35 to 45% narrower than by G₀W₀ in our tests."], "caution": "Some of these results are doubtful; see the notes after them.", "values": {"sites": {"C1": {"Vzz_1e21_V_per_m2": 2.33, "asymmetry": 0.2}, "C2": {"Vzz_1e21_V_per_m2": 2.92, "asymmetry": 0.33}, "C3": {"Vzz_1e21_V_per_m2": -3.6, "asymmetry": 0.58}, "C4": {"Vzz_1e21_V_per_m2": 3.2, "asymmetry": 0.15}, "C5": {"Vzz_1e21_V_per_m2": 2.76, "asymmetry": 0.1}, "C6": {"Vzz_1e21_V_per_m2": 0.6, "asymmetry": 0.58}, "C7": {"Vzz_1e21_V_per_m2": -2.74, "asymmetry": 0.44}, "C8": {"Vzz_1e21_V_per_m2": 0.77, "asymmetry": 0.54}, "C9": {"Vzz_1e21_V_per_m2": 0.56, "asymmetry": 0.92}, "C10": {"Vzz_1e21_V_per_m2": 0.44, "asymmetry": 0.59}, "C11": {"Vzz_1e21_V_per_m2": 1.29, "asymmetry": 0.25}, "C12": {"Vzz_1e21_V_per_m2": -2.69, "asymmetry": 0.15}, "C13": {"Vzz_1e21_V_per_m2": 4.77, "asymmetry": 0.23}, "C14": {"Vzz_1e21_V_per_m2": 1.0, "asymmetry": 0.42}, "C15": {"Vzz_1e21_V_per_m2": 0.89, "asymmetry": 0.17}, "C16": {"Vzz_1e21_V_per_m2": -0.46, "asymmetry": 0.3}, "C17": {"Vzz_1e21_V_per_m2": -2.45, "asymmetry": 0.66}, "H1": {"Vzz_1e21_V_per_m2": 2.69, "asymmetry": 0.03, "isotope": "2H", "quadrupole_coupling_size_MHz": 0.186, "highest_NQR_line_MHz": 0.141}, "H2": {"Vzz_1e21_V_per_m2": 2.9, "asymmetry": 0.07, "isotope": "2H", "quadrupole_coupling_size_MHz": 0.2, "highest_NQR_line_MHz": 0.153}, "H3": {"Vzz_1e21_V_per_m2": 2.69, "asymmetry": 0.07, "isotope": "2H", "quadrupole_coupling_size_MHz": 0.186, "highest_NQR_line_MHz": 0.143}, "H4": {"Vzz_1e21_V_per_m2": 2.73, "asymmetry": 0.03, "isotope": "2H", "quadrupole_coupling_size_MHz": 0.188, "highest_NQR_line_MHz": 0.143}, "H5": {"Vzz_1e21_V_per_m2": 2.72, "asymmetry": 0.07, "isotope": "2H", "quadrupole_coupling_size_MHz": 0.188, "highest_NQR_line_MHz": 0.144}, "H6": {"Vzz_1e21_V_per_m2": 2.79, "asymmetry": 0.03, "isotope": "2H", "quadrupole_coupling_size_MHz": 0.193, "highest_NQR_line_MHz": 0.146}, "H7": {"Vzz_1e21_V_per_m2": 2.8, "asymmetry": 0.02, "isotope": "2H", "quadrupole_coupling_size_MHz": 0.194, "highest_NQR_line_MHz": 0.146}, "H8": {"Vzz_1e21_V_per_m2": 2.75, "asymmetry": 0.03, "isotope": "2H", "quadrupole_coupling_size_MHz": 0.19, "highest_NQR_line_MHz": 0.144}, "H9": {"Vzz_1e21_V_per_m2": 2.91, "asymmetry": 0.07, "isotope": "2H", "quadrupole_coupling_size_MHz": 0.201, "highest_NQR_line_MHz": 0.154}, "H10": {"Vzz_1e21_V_per_m2": 2.63, "asymmetry": 0.02, "isotope": "2H", "quadrupole_coupling_size_MHz": 0.182, "highest_NQR_line_MHz": 0.137}, "H11": {"Vzz_1e21_V_per_m2": 3.04, "asymmetry": 0.06, "isotope": "2H", "quadrupole_coupling_size_MHz": 0.21, "highest_NQR_line_MHz": 0.161}, "H12": {"Vzz_1e21_V_per_m2": 2.84, "asymmetry": 0.03, "isotope": "2H", "quadrupole_coupling_size_MHz": 0.196, "highest_NQR_line_MHz": 0.149}, "H13": {"Vzz_1e21_V_per_m2": 2.81, "asymmetry": 0.03, "isotope": "2H", "quadrupole_coupling_size_MHz": 0.194, "highest_NQR_line_MHz": 0.147}, "H14": {"Vzz_1e21_V_per_m2": 2.79, "asymmetry": 0.02, "isotope": "2H", "quadrupole_coupling_size_MHz": 0.193, "highest_NQR_line_MHz": 0.145}, "H15": {"Vzz_1e21_V_per_m2": 2.64, "asymmetry": 0.03, "isotope": "2H", "quadrupole_coupling_size_MHz": 0.182, "highest_NQR_line_MHz": 0.138}, "H16": {"Vzz_1e21_V_per_m2": 2.77, "asymmetry": 0.04, "isotope": "2H", "quadrupole_coupling_size_MHz": 0.191, "highest_NQR_line_MHz": 0.145}, "H17": {"Vzz_1e21_V_per_m2": 2.77, "asymmetry": 0.04, "isotope": "2H", "quadrupole_coupling_size_MHz": 0.192, "highest_NQR_line_MHz": 0.146}, "H18": {"Vzz_1e21_V_per_m2": 2.7, "asymmetry": 0.03, "isotope": "2H", "quadrupole_coupling_size_MHz": 0.186, "highest_NQR_line_MHz": 0.141}, "O": {"Vzz_1e21_V_per_m2": -16.6, "asymmetry": 0.07, "isotope": "17O", "quadrupole_coupling_size_MHz": 10.3, "highest_NQR_line_MHz": 3.09}, "N": {"Vzz_1e21_V_per_m2": -6.35, "asymmetry": 0.14, "isotope": "14N", "quadrupole_coupling_size_MHz": 3.14, "highest_NQR_line_MHz": 2.46}, "Cl": {"Vzz_1e21_V_per_m2": 35.2, "asymmetry": 0.13, "Vzz_axis": "towards a neighbouring C", "isotope": "35Cl", "quadrupole_coupling_size_MHz": 69.5, "highest_NQR_line_MHz": 34.9}}}, "structure": {"cell": {"a": 8.159, "b": 8.998, "c": 10.036, "alpha": 83.77, "beta": 89.72, "gamma": 75.25}, "sites": [["C", "2i", 0.0176, 0.2508, 0.0333], ["C", "2i", 0.0112, 0.0782, 0.2355], ["C", "2i", 0.0845, 0.1139, 0.1152], ["C", "2i", 0.1344, 0.8189, 0.7262], ["C", "2i", 0.1284, 0.6474, 0.9278], ["C", "2i", 0.1739, 0.2255, 0.4892], ["C", "2i", 0.2045, 0.6833, 0.8086], ["C", "2i", 0.2391, 0.4278, 0.6188], ["C", "2i", 0.2992, 0.2582, 0.5874], ["C", "2i", 0.3094, 0.1488, 0.7166], ["C", "2i", 0.3617, 0.5229, 0.2377], ["C", "2i", 0.377, 0.4702, 0.6894], ["C", "2i", 0.3901, 0.7206, 0.4018], ["C", "2i", 0.4508, 0.598, 0.3193], ["C", "2i", 0.4614, 0.2977, 0.0903], ["C", "2i", 0.4746, 0.2319, 0.5231], ["C", "2i", 0.48, 0.412, 0.1813], ["H", "2i", 0.0467, 0.2452, 0.5302], ["H", "2i", 0.0772, 0.276, 0.9398], ["H", "2i", 0.0681, -0.028, 0.2984], ["H", "2i", 0.1242, 0.4435, 0.6785], ["H", "2i", 0.1918, 0.8426, 0.6312], ["H", "2i", 0.167, 0.2991, 0.3941], ["H", "2i", 0.183, 0.1563, 0.7563], ["H", "2i", 0.2127, 0.1051, 0.4675], ["H", "2i", 0.1852, 0.5413, 0.9906], ["H", "2i", 0.2038, 0.5047, 0.525], ["H", "2i", 0.226, 0.548, 0.224], ["H", "2i", 0.3278, 0.3011, 0.0788], ["H", "2i", 0.3622, 0.029, 0.6969], ["H", "2i", 0.3891, 0.1737, 0.7939], ["H", "2i", 0.4605, 0.2984, 0.4235], ["H", "2i", 0.4725, 0.8201, 0.8696], ["H", "2i", 0.4765, 0.8897, 0.4926], ["H", "2i", 0.512, 0.3203, -0.009], ["O", "2i", 0.2384, 0.7812, 0.416], ["N", "2i", 0.3599, 0.5822, 0.7732], ["Cl", "2i", 0.2643, 0.9836, 0.0659]], "relaxed_in": "r²SCAN+rVV10", "starting_structure": "a measured one from the Crystallography Open Database"}, "ground_state": {"method": "r²SCAN+rVV10", "program": "dft", "energy_above_hull_meV_per_atom": 179, "magnetic_order": "none"}, "notes_on_the_results": {"notes": ["By Löwdin's projections, Cl's p orbital along the axis of Vzz holds 1.27 electrons, and the two across it 1.94 each on average. These counts move charge from anions to cations, so they compare only between sites with like neighbours, and to about 0.03 electron. In our tests such counts followed large changes of a gradient, but not always those of about 10%.", "Where the asymmetry is near 1, Vzz's sign and axis say little.", "The remaining notes are on the crystal's structure and ground state.", "Its volume ends 7% smaller and its cell's c ends 7% shorter than in the measured structure from which it began. The calculation leaves out thermal and zero-point expansion."]}, "run_times": {"this_property": ["r²SCAN+rVV10 single point with electric field gradients (76 atoms, 64 k-points): 54 s on 16 vCPUs (Intel Xeon).", "r²SCAN+rVV10 single point (76 atoms, 64 k-points): 38 s on 16 vCPUs (AMD EPYC).", "Together these used 25 vCPU-minutes."]}}